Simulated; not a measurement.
{"series": "Guests on P's site in AlP (F-43m)", "what_changes": "the guest", "about": "These values are gathered from the members' own records, and the series may have further members that aren't given here. A pair of members is compared in the methods that have both. The methods disagree on it if two put it in opposite orders, each by more than any stated margin, and it's otherwise too close to tell if one is within that margin. Signs are counted likewise. A percentage is null where the mean size is within the margin. Agreement between methods doesn't show that they're right.", "quantities": [{"quantity": "the donor level, at which it stops being positive, in eV below the conduction-band bottom", "methods_and_checks": ["Each member is one guest atom in a supercell at one k-point, corrected for the cell's size, and usually by a larger cell in r²SCAN, which in narrow gaps has four. With VASP its structures were searched for in PBEsol and relaxed in r²SCAN, with rVV10 where that is named. The hybrids HSE06 and DD-RSH-CAM, in our DFT code, start mainly from those and from each other's, and r²SCAN's levels are set against HSE06's band edges, so the three aren't independent. Spin–orbit coupling is left out. Where an element has several sites, members may be on different ones. A value that isn't settled is left out, and the members' own records have further doubts. On 104 measured levels r²SCAN was 14% of the gap off on average, which passed our mark. It missed on 3d metals on a site and in Ge. On 105 measured levels HSE06 was 13% of the gap off on average, which passed our mark. It missed on 3d metals on a site, on interstitials and in Ge. On 98 measured levels DD-RSH-CAM was 16% of the gap off on average, which passed our mark. It missed on 3d metals on a site, on interstitials, in Ge, on single acceptors, on interstitial hydrogen and on 3d metals. The tests of the method as it's run here weren't blind: the calculation, and our rules for which values count, were refined after results on those cases had been seen, though nothing was fitted to them. In earlier blind tests against measurement, all three passed our mark on hydrogen and missed it on single donors, and r²SCAN passed it on 3d metals and missed it on single acceptors. A level in the gap is never negative, so the tally of signs says nothing here."], "members": [{"member": "H", "note": "It is (+2/0) in each method.", "r²SCAN": 1.05, "HSE06": 1.08, "DD-RSH-CAM": 1.18}, {"member": "B", "r²SCAN": 2.16, "HSE06": 2.18, "DD-RSH-CAM": 2.23}, {"member": "C", "note": "None was found in each method."}, {"member": "N", "note": "None was found in each method."}, {"member": "O", "note": "It isn't settled in r²SCAN.", "HSE06": 0.52, "DD-RSH-CAM": 0.65}, {"member": "F", "note": "It is (+2/0) in HSE06 and DD-RSH-CAM.", "r²SCAN": 1.06, "HSE06": 1.1, "DD-RSH-CAM": 1.22}, {"member": "Si", "note": "It isn't settled in r²SCAN.", "HSE06": 2.07, "DD-RSH-CAM": 2.14}, {"member": "S", "note": "A hydrogen-like model gives it in each method.", "r²SCAN": 0.05, "HSE06": 0.05, "DD-RSH-CAM": 0.05}, {"member": "Cl", "note": "A spread carrier makes it less sure in HSE06. It isn't settled in DD-RSH-CAM.", "r²SCAN": 0.15, "HSE06": 0.14}, {"member": "Ge", "r²SCAN": 1.87, "HSE06": 1.95, "DD-RSH-CAM": 2.02}, {"member": "As", "note": "None was found in each method."}, {"member": "Se", "note": "A hydrogen-like model gives it in each method.", "r²SCAN": 0.05, "HSE06": 0.05, "DD-RSH-CAM": 0.05}, {"member": "Br", "note": "A spread carrier makes it less sure in HSE06. It isn't settled in DD-RSH-CAM.", "r²SCAN": 0.17, "HSE06": 0.11}, {"member": "Sn", "r²SCAN": 1.51, "HSE06": 1.59, "DD-RSH-CAM": 1.66}, {"member": "Sb", "note": "It has no larger supercell.", "r²SCAN": 1.95, "HSE06": 2.13, "DD-RSH-CAM": 2.2}, {"member": "Te", "note": "A hydrogen-like model gives it in each method.", "r²SCAN": 0.05, "HSE06": 0.05, "DD-RSH-CAM": 0.05}, {"member": "I", "r²SCAN": 0.15, "HSE06": 0.17, "DD-RSH-CAM": 0.28}, {"member": "Bi", "note": "It rests on a trapped carrier's orbital in r²SCAN.", "r²SCAN": 1.84, "HSE06": 2.06, "DD-RSH-CAM": 2.13}], "agreement": {"margin": 0.05, "all methods": {"on_each_member's_sign": {"agree": 12, "disagree": 0, "too_close_to_tell": 3}, "on_each_pair's_order": {"agree": 91, "disagree": 0, "too_close_to_tell": 10}}, "r²SCAN against HSE06": {"on_each_member's_sign": {"agree": 10, "disagree": 0, "too_close_to_tell": 3}, "on_each_pair's_order": {"agree": 69, "disagree": 0, "too_close_to_tell": 9}, "mean_difference": -0.0462, "mean_absolute_difference_as_percent_of_the_mean_size": 5.8, "mean_absolute_difference_in_changes_between_members_as_percent_of_their_mean_size": 8.1}, "DD-RSH-CAM against HSE06": {"on_each_member's_sign": {"agree": 10, "disagree": 0, "too_close_to_tell": 3}, "on_each_pair's_order": {"agree": 72, "disagree": 0, "too_close_to_tell": 6}, "mean_difference": 0.0662, "mean_absolute_difference_as_percent_of_the_mean_size": 5.7, "mean_absolute_difference_in_changes_between_members_as_percent_of_their_mean_size": 4.9}}}, {"quantity": "the acceptor level, at which it turns negative, in eV above the valence-band top", "methods_and_checks": ["Each member is one guest atom in a supercell at one k-point, corrected for the cell's size, and usually by a larger cell in r²SCAN, which in narrow gaps has four. With VASP its structures were searched for in PBEsol and relaxed in r²SCAN, with rVV10 where that is named. The hybrids HSE06 and DD-RSH-CAM, in our DFT code, start mainly from those and from each other's, and r²SCAN's levels are set against HSE06's band edges, so the three aren't independent. Spin–orbit coupling is left out. Where an element has several sites, members may be on different ones. A value that isn't settled is left out, and the members' own records have further doubts. On 104 measured levels r²SCAN was 14% of the gap off on average, which passed our mark. It missed on 3d metals on a site and in Ge. On 105 measured levels HSE06 was 13% of the gap off on average, which passed our mark. It missed on 3d metals on a site, on interstitials and in Ge. On 98 measured levels DD-RSH-CAM was 16% of the gap off on average, which passed our mark. It missed on 3d metals on a site, on interstitials, in Ge, on single acceptors, on interstitial hydrogen and on 3d metals. The tests of the method as it's run here weren't blind: the calculation, and our rules for which values count, were refined after results on those cases had been seen, though nothing was fitted to them. In earlier blind tests against measurement, all three passed our mark on hydrogen and missed it on single donors, and r²SCAN passed it on 3d metals and missed it on single acceptors. A level in the gap is never negative, so the tally of signs says nothing here."], "members": [{"member": "H", "r²SCAN": 2.23, "HSE06": 2.21, "DD-RSH-CAM": 2.32}, {"member": "B", "r²SCAN": 0.78, "HSE06": 0.68, "DD-RSH-CAM": 0.82}, {"member": "C", "note": "A hydrogen-like model gives it in each method.", "r²SCAN": 0.14, "HSE06": 0.14, "DD-RSH-CAM": 0.14}, {"member": "N", "note": "None was found in each method."}, {"member": "O", "note": "It isn't settled in r²SCAN.", "HSE06": 2.0, "DD-RSH-CAM": 2.09}, {"member": "F", "note": "None is counted, though there may be one, in each method."}, {"member": "Si", "note": "It rests on a trapped carrier's orbital in r²SCAN.", "r²SCAN": 0.93, "HSE06": 0.74, "DD-RSH-CAM": 0.87}, {"member": "S", "note": "None is counted, though there may be one, in each method."}, {"member": "Cl", "note": "None was found in r²SCAN and HSE06. It isn't settled in DD-RSH-CAM."}, {"member": "Ge", "r²SCAN": 0.97, "HSE06": 0.87, "DD-RSH-CAM": 1.01}, {"member": "As", "note": "None was found in each method."}, {"member": "Se", "note": "None is counted, though there may be one, in each method."}, {"member": "Br", "note": "None is counted, though there may be one, in r²SCAN and HSE06. It isn't settled in DD-RSH-CAM."}, {"member": "Sn", "r²SCAN": 1.33, "HSE06": 1.23, "DD-RSH-CAM": 1.37}, {"member": "Sb", "note": "None was found in each method. It has no larger supercell."}, {"member": "Te", "note": "None is counted, though there may be one, in each method."}, {"member": "I", "note": "None is counted, though there may be one, in each method."}, {"member": "Bi", "note": "None was found in each method."}], "agreement": {"margin": 0.05, "all methods": {"on_each_member's_sign": {"agree": 7, "disagree": 0}, "on_each_pair's_order": {"agree": 19, "disagree": 0, "too_close_to_tell": 2}}, "DD-RSH-CAM against HSE06": {"on_each_member's_sign": {"agree": 7, "disagree": 0}, "on_each_pair's_order": {"agree": 20, "disagree": 0, "too_close_to_tell": 1}, "mean_difference": 0.107, "mean_absolute_difference_as_percent_of_the_mean_size": 9.5, "mean_absolute_difference_in_changes_between_members_as_percent_of_their_mean_size": 5.9}, "r²SCAN against HSE06": {"on_each_member's_sign": {"agree": 6, "disagree": 0}, "on_each_pair's_order": {"agree": 14, "disagree": 0, "too_close_to_tell": 1}, "mean_difference": 0.085, "mean_absolute_difference_as_percent_of_the_mean_size": 8.7, "mean_absolute_difference_in_changes_between_members_as_percent_of_their_mean_size": 9.8}}}, {"quantity": "formation energy from the elements at 0 K, with the Fermi level in mid-gap, in eV", "methods_and_checks": ["The guest comes from its element at 0 K, and any atom that it replaces returns to its own, so no compound limits their chemical potentials. The Fermi level is in the middle of HSE06's gap, and each method has its own lowest charge there. The elements have r²SCAN's structures and magnetic orders in each method, but for weak moments and moves worth under 0.05 eV, and any change that r²SCAN found in a larger supercell is added in each. Unless it's noted otherwise, the r²SCAN and rev-vdW-DF2 values are VASP's, shifted by our DFT code's difference from it on single points in r²SCAN. The HSE06 value comes from the same code and supercells as its levels, with no dispersion forces. The rev-vdW-DF2 value comes from single points in VASP on r²SCAN's structures and spins, at each charge within 0.5 eV of the lowest in r²SCAN. HSE06's and rev-vdW-DF2's formation energies haven't been checked against measurements."], "members": [{"member": "H", "note": "The charge in mid-gap is +2 in r²SCAN, +2 in HSE06, 0 in rev-vdW-DF2.", "r²SCAN": 3.89, "HSE06": 3.93, "rev-vdW-DF2": 3.57}, {"member": "B", "r²SCAN": 4.04, "HSE06": 4.13, "rev-vdW-DF2": 3.67}, {"member": "C", "r²SCAN": 2.29, "HSE06": 2.4, "rev-vdW-DF2": 1.97}, {"member": "N", "r²SCAN": 0.02, "HSE06": 0.28, "rev-vdW-DF2": -0.28}, {"member": "O", "HSE06": -1.49}, {"member": "F", "note": "The charge in mid-gap is +2 in r²SCAN, +2 in HSE06, 0 in rev-vdW-DF2.", "r²SCAN": -1.01, "HSE06": -0.84, "rev-vdW-DF2": -1.17}, {"member": "Si", "r²SCAN": 2.83, "HSE06": 2.75, "rev-vdW-DF2": 2.56}, {"member": "S", "r²SCAN": -0.77, "HSE06": -0.7, "rev-vdW-DF2": -0.76}, {"member": "Cl", "r²SCAN": 0.62, "HSE06": 0.81, "rev-vdW-DF2": 0.52}, {"member": "Ge", "r²SCAN": 2.59, "HSE06": 2.57, "rev-vdW-DF2": 2.4}, {"member": "As", "r²SCAN": 0.29, "HSE06": 0.29, "rev-vdW-DF2": 0.34}, {"member": "Se", "r²SCAN": -0.45, "HSE06": -0.45, "rev-vdW-DF2": -0.33}, {"member": "Br", "r²SCAN": 1.11, "HSE06": 1.13, "rev-vdW-DF2": 1.13}, {"member": "Sn", "r²SCAN": 3.55, "HSE06": 3.55, "rev-vdW-DF2": 3.32}, {"member": "Sb", "note": "It has no larger supercell.", "r²SCAN": 1.6, "HSE06": 1.51, "rev-vdW-DF2": 1.64}, {"member": "Te", "r²SCAN": 0.6, "HSE06": 0.52, "rev-vdW-DF2": 0.72}, {"member": "I", "r²SCAN": 1.9, "HSE06": 1.85, "rev-vdW-DF2": 1.89}, {"member": "Bi", "r²SCAN": 2.34, "HSE06": 2.22, "rev-vdW-DF2": 2.31}], "agreement": {"margin": 0.1, "all methods": {"on_each_member's_sign": {"agree": 16, "disagree": 1}, "on_each_pair's_order": {"agree": 129, "disagree": 2, "too_close_to_tell": 5}}, "r²SCAN against HSE06": {"on_each_member's_sign": {"agree": 16, "disagree": 0, "too_close_to_tell": 1}, "on_each_pair's_order": {"agree": 133, "disagree": 0, "too_close_to_tell": 3}, "mean_difference": -0.03, "mean_absolute_difference_as_percent_of_the_mean_size": 4.6, "mean_absolute_difference_in_changes_between_members_as_percent_of_their_mean_size": 6.6}, "rev-vdW-DF2 against HSE06": {"on_each_member's_sign": {"agree": 16, "disagree": 1}, "on_each_pair's_order": {"agree": 129, "disagree": 2, "too_close_to_tell": 5}, "mean_difference": -0.144, "mean_absolute_difference_as_percent_of_the_mean_size": 12.4, "mean_absolute_difference_in_changes_between_members_as_percent_of_their_mean_size": 14.9}}}, {"quantity": "its charge with the Fermi level in mid-gap", "methods_and_checks": ["Each member is one guest atom in a supercell at one k-point, corrected for the cell's size, and usually by a larger cell in r²SCAN, which in narrow gaps has four. With VASP its structures were searched for in PBEsol and relaxed in r²SCAN, with rVV10 where that is named. The hybrids HSE06 and DD-RSH-CAM, in our DFT code, start mainly from those and from each other's, and r²SCAN's levels are set against HSE06's band edges, so the three aren't independent. Spin–orbit coupling is left out. Where an element has several sites, members may be on different ones. A value that isn't settled is left out, and the members' own records have further doubts. On 104 measured levels r²SCAN was 14% of the gap off on average, which passed our mark. It missed on 3d metals on a site and in Ge. On 105 measured levels HSE06 was 13% of the gap off on average, which passed our mark. It missed on 3d metals on a site, on interstitials and in Ge. On 98 measured levels DD-RSH-CAM was 16% of the gap off on average, which passed our mark. It missed on 3d metals on a site, on interstitials, in Ge, on single acceptors, on interstitial hydrogen and on 3d metals. The tests of the method as it's run here weren't blind: the calculation, and our rules for which values count, were refined after results on those cases had been seen, though nothing was fitted to them. In earlier blind tests against measurement, all three passed our mark on hydrogen and missed it on single donors, and r²SCAN passed it on 3d metals and missed it on single acceptors. In the tallies, a charge of 0 or two equal charges count as too close to tell."], "members": [{"member": "H", "r²SCAN": 2.0, "HSE06": 2.0, "DD-RSH-CAM": 2.0}, {"member": "B", "r²SCAN": -1.0, "HSE06": -1.0, "DD-RSH-CAM": -1.0}, {"member": "C", "r²SCAN": -1.0, "HSE06": -1.0, "DD-RSH-CAM": -1.0}, {"member": "N", "r²SCAN": 0.0, "HSE06": 0.0, "DD-RSH-CAM": 0.0}, {"member": "O", "HSE06": 1.0, "DD-RSH-CAM": 1.0}, {"member": "F", "r²SCAN": 2.0, "HSE06": 2.0, "DD-RSH-CAM": 2.0}, {"member": "Si", "r²SCAN": -1.0, "HSE06": -1.0, "DD-RSH-CAM": -1.0}, {"member": "S", "r²SCAN": 1.0, "HSE06": 1.0, "DD-RSH-CAM": 1.0}, {"member": "Cl", "r²SCAN": 2.0, "HSE06": 2.0}, {"member": "Ge", "r²SCAN": -1.0, "HSE06": -1.0, "DD-RSH-CAM": -1.0}, {"member": "As", "r²SCAN": 0.0, "HSE06": 0.0, "DD-RSH-CAM": 0.0}, {"member": "Se", "r²SCAN": 1.0, "HSE06": 1.0, "DD-RSH-CAM": 1.0}, {"member": "Br", "r²SCAN": 2.0, "HSE06": 2.0}, {"member": "Sn", "r²SCAN": 0.0, "HSE06": 0.0, "DD-RSH-CAM": 0.0}, {"member": "Sb", "note": "It has no larger supercell.", "r²SCAN": 0.0, "HSE06": 0.0, "DD-RSH-CAM": 0.0}, {"member": "Te", "r²SCAN": 1.0, "HSE06": 1.0, "DD-RSH-CAM": 1.0}, {"member": "I", "r²SCAN": 2.0, "HSE06": 2.0, "DD-RSH-CAM": 2.0}, {"member": "Bi", "r²SCAN": 0.0, "HSE06": 0.0, "DD-RSH-CAM": 0.0}], "agreement": {"all methods": {"on_each_member's_sign": {"agree": 13, "disagree": 0, "too_close_to_tell": 5}, "on_each_pair's_order": {"agree": 119, "disagree": 0, "too_close_to_tell": 32}}, "r²SCAN against HSE06": {"on_each_member's_sign": {"agree": 12, "disagree": 0, "too_close_to_tell": 5}, "on_each_pair's_order": {"agree": 107, "disagree": 0, "too_close_to_tell": 29}, "mean_difference": 0.0, "mean_absolute_difference_as_percent_of_the_mean_size": 0.0, "mean_absolute_difference_in_changes_between_members_as_percent_of_their_mean_size": 0.0}, "DD-RSH-CAM against HSE06": {"on_each_member's_sign": {"agree": 11, "disagree": 0, "too_close_to_tell": 5}, "on_each_pair's_order": {"agree": 95, "disagree": 0, "too_close_to_tell": 25}, "mean_difference": 0.0, "mean_absolute_difference_as_percent_of_the_mean_size": 0.0, "mean_absolute_difference_in_changes_between_members_as_percent_of_their_mean_size": 0.0}}}, {"quantity": "the distance from the guest to its nearest atom at that charge, in Å", "methods_and_checks": ["It is VASP's, in the first supercell, after a search in PBEsol, and wasn't checked against measurement. Each functional relaxes from the last one's structure, and stops once it's predicted to gain under 8 meV more (16 in r²SCAN, after its first step), so distances may be a few hundredths of an Å off its own minimum, or still the last one's."], "members": [{"member": "H", "r²SCAN": 1.93}, {"member": "B", "r²SCAN": 2.11}, {"member": "C", "r²SCAN": 2.02}, {"member": "N", "r²SCAN": 2.04}, {"member": "F", "r²SCAN": 1.92}, {"member": "Si", "r²SCAN": 2.37}, {"member": "S", "r²SCAN": 2.43}, {"member": "Cl", "r²SCAN": 2.58}, {"member": "Ge", "r²SCAN": 2.38}, {"member": "As", "r²SCAN": 2.43}, {"member": "Se", "r²SCAN": 2.51}, {"member": "Br", "r²SCAN": 2.67}, {"member": "Sn", "r²SCAN": 2.54}, {"member": "Sb", "note": "It has no larger supercell.", "r²SCAN": 2.56}, {"member": "Te", "r²SCAN": 2.63}, {"member": "I", "r²SCAN": 2.77}, {"member": "Bi", "r²SCAN": 2.61}]}]}